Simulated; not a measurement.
{"title": "Later ligand exchange, on Si(100)-(2×1), with one OH and one H on each dimer, and every OH on the same side of the row: first Si₂Cl₆ binds at O–H and loses Cl as HCl; and in this step the grafted group loses Cl as HCl to another O–H", "sort": "later ligand exchange", "process": "Steps of this sort occur in a precursor's half-cycle of atomic layer deposition. These molecules and this surface are one of many combinations that were calculated for comparison, and need not be a working process.", "equation": "O–H* + O–Si(SiCl₃)Cl₂* → (O)₂Si(SiCl₃)Cl* + HCl", "notation": "A star marks what is bound to the surface. The atoms before a grafted atom count the surface's hydrogens that its ligands have taken, and it may be bonded to more. SiCl₃ is trichlorosilyl.", "surface": "Si(100)-(2×1), with one OH and one H on each dimer, and every OH on the same side of the row, carrying the product of O–H* + Si₂Cl₆ → O–Si(SiCl₃)Cl₂* + HCl. Its Si atom is bonded to one O of the face's own", "molecules": ["Si₂Cl₆, hexachlorodisilane (HCDS)", "HCl, hydrogen chloride"], "series": [{"series": "on several surfaces: first Si₂Cl₆ binds at X–H and loses Cl as HCl; and in this step the grafted group loses Cl as HCl to another X–H", "what_changes": "the surface", "here": "Si(100)-(2×1), with one OH and one H on each dimer, and every OH on the same side of the row"}, {"series": "on Si(100)-(2×1), with one OH and one H on each dimer, and every OH on the same side of the row: first a precursor of Si binds at O–H and loses Cl as HCl; and in this step the grafted group loses Cl as HCl to another O–H", "what_changes": "the rest of the precursor", "here": "Si₂Cl₆"}, {"series": "on Si(100)-(2×1), with one OH and one H on each dimer, and every OH on the same side of the row: Si₂Cl₆ loses one Cl after another, the first as it arrives from the gas", "what_changes": "the number of ligands already lost", "here": 1}], "method": {"slab": "The slab was cut from the bulk crystal, with 7 atomic layers and an H-capped back. The lowest 2 layers and their H are held. The best arrangements from annealing with the learned potential PET-MAD-S were at most 0.01 eV lower in DFT. The cell has r²SCAN+rVV10's own lattice constants. For this record DFT relaxed all but the 32 held atoms of the slab's 90 (Si₅₈H₂₃O₄Cl₅), in a periodic cell of 10.87 by 10.87 Å at 90° (1.18 nm²) that is 27.5 Å high.", "dft": "Plane-wave PAW DFT in our DFT code, with a cutoff of 540 eV (around which the plane waves fade out), a 2×2 mesh of k-points shifted from Γ by 0.5 and 0.5 of a step, Gaussian smearing of 0.01 eV and a dipole correction. Each gas is one molecule in a box, at the same cutoff. Structures were converged on r²SCAN+rVV10's own forces, to 0.03 eV/Å unless a doubt says otherwise, by our optimiser, in which a learned potential only chooses the next point. Each energy is then a single point with a search for lower electronic states, magnetic ones included. The values in HSE06-D3(BJ), rev-vdW-DF2, RPBE and ωB97M-V are such single points on r²SCAN+rVV10's structures, and not those methods' own minima or saddles. RPBE has no dispersion term, so can put a state that dispersion binds, as it does a large adsorbed molecule, far too high.", "search": "Paths were searched with the potential PET-MAD (PET-MAD-S 1.6, learned from r²SCAN without spin), with D3(BJ) added. From 4 choices of reacting atoms it relaxed 224 poses with the bonds half made, tried to climb from 32 of them to saddles, and drove the bonds from 20 other starts, and found 46 paths, repeats included. A second learned potential made 169 further searches for saddles. The path that is given began as the second potential's proposal. 6 of the lowest paths were then tried in DFT. The record gives one that runs downhill from the gas if there is one, and otherwise the lowest, preferring those without side reactions. Each saddle has a negative curvature in DFT, and was followed down on both sides. A lower path, or another reaction altogether, may exist.", "clusters": "A value “on a cluster” is the slab's in ωB97M-V, plus the named method's less ωB97M-V's on H8Cl2O2Si3, which is cut from each structure around the reacting atoms, with H on its 7 cut bonds. A gas is its own cluster. Those runs are our DFT code's, all-electron and scalar-relativistic, with the functionals in x2c-TZVPPall with added diffuse functions, and with no counterpoise correction. CCSD(T) is on restricted Hartree–Fock orbitals, with a frozen core and frozen natural orbitals, in x2c-TZVPPall, and MP2 adds the step to x2c-QZVPPall with diffuse functions, without extrapolating. Whatever the cluster leaves out, such as most of a molecule's binding by dispersion, stays the hybrid's. As a test of the cut, the change from r²SCAN+rVV10 to ωB97M-V in the barrier differs by 0.10 eV between cluster and slab, or 9% of that value.", "zero_point_terms": "They are harmonic, from the vibrations of 8 atoms at and around the reacting bonds, with all the others held. Each is for r²SCAN+rVV10's own states, and needn't suit a method whose value is between others.", "warnings": "The optimiser's points go through the program's interface for dynamics, which can warn of a trajectory's energy whenever the search jumps to an unrelated structure. A real change of electronic state at a given structure shows against its single point, and is then listed as a doubt."}, "known_errors": ["This sort of step missed our check against measurements. Against 4 measured apparent activation energies, of silanes with silica's OH and of water with Al–CH₃, with zero-point terms added, r²SCAN+rVV10 was off by 0.27 eV on average (31% of their mean size), and too low in 2. On the same structures the error was 0.26 eV (30%) in HSE06-D3(BJ), 0.28 eV (33%) in rev-vdW-DF2, 0.48 eV (56%) in RPBE. Of 5 differences over 0.3 eV between those cases, r²SCAN+rVV10 had the right sign in 3, and was off by 0.45 eV (55%) on average. One reference was measured in supercritical CO₂, and one is our slope through two measured rates. No barrier of a metal precursor, or on a nitride, was checked. As a rough test of energies, one molecule's ligand exchanges in r²SCAN+rVV10 released this share of a whole cycle's measured heat, which includes the film's condensation: 72% for Al₂O₃.", "In 97 random steps of this kind, searched with one potential, a second search with twice the tries found a path more than 0.1 eV lower, or one with no barrier, in 16, where barriers averaged 0.9 eV. Three slower ones hadn't ended, and neither search can find a mechanism that wasn't among its routes.", "On our structures, mostly of non-metals, VASP's single points repeated 133 of r²SCAN+rVV10's barriers to 0.008 eV on average (1% of their mean size), and 159 reaction energies to 0.012 eV (1%). A finer k-mesh moved such values by under 0.01 eV on average (under 1%), and by 0.17 eV at most.", "Energies are electronic ones, extrapolated to no smearing, with no zero-point, thermal or entropy terms and no spin–orbit coupling. They hold for this slab and coverage, and the slab's size wasn't varied for this case."], "doubts": ["Some of these results are doubtful; see the notes after them."], "reacting_bonds": {"site_and_mechanism": "at an OH bonded to one Si, with that group's own hydrogen", "bonds_to_form": ["H74–Cl90", "Si84–O73"], "bonds_to_break": ["O73–H74", "Si84–Cl90"]}, "outcome": "Two saddles were found on the path.", "values": [{"quantity": "barrier", "definition": "The energy of saddle 2 less that of the surface before the step. It's the path's largest rise from a minimum to a later saddle. The path itself starts 0.06 eV above the latter, and no barrier between those two was calculated. In CCSD(T) on a cluster and ωB97M-V, another of the path's saddles or minima gives a larger value, which is the one given.", "eV": {"r²SCAN+rVV10": 1.11, "CCSD(T) on a cluster": 1.14, "HSE06-D3(BJ)": 1.16, "rev-vdW-DF2": 1.08, "RPBE": 1.56, "ωB97M-V": 1.06}, "agreement": "The slab's 4 methods with dispersion span 0.10 eV, or 9% of r²SCAN+rVV10's value.", "zero_point_term_to_add_eV": {"r²SCAN+rVV10": -0.02}}, {"quantity": "reverse barrier", "definition": "The energy of saddle 2 less that of the path's end. It's the largest such rise on the way back from the path's end. In CCSD(T) on a cluster and ωB97M-V, another of the path's saddles or minima gives a larger value, which is the one given.", "eV": {"r²SCAN+rVV10": 0.34, "CCSD(T) on a cluster": 0.49, "HSE06-D3(BJ)": 0.32, "rev-vdW-DF2": 0.29, "RPBE": 0.37, "ωB97M-V": 0.39}, "agreement": "The slab's 4 methods with dispersion span 0.10 eV, or 29% of r²SCAN+rVV10's value.", "zero_point_term_to_add_eV": {"r²SCAN+rVV10": 0.04}}, {"quantity": "reaction energy", "definition": "The energy of the products apart less that of the surface before the step. It's negative where the step releases energy. The surface after was relaxed from this path's end, and may not be in its lowest form.", "eV": {"r²SCAN+rVV10": 0.57, "CCSD(T) on a cluster": 0.47, "HSE06-D3(BJ)": 0.61, "rev-vdW-DF2": 0.54, "RPBE": 0.35, "ωB97M-V": 0.53}, "agreement": "The slab's 4 methods with dispersion agree on the sign, and span 0.08 eV, or 14% of r²SCAN+rVV10's value. RPBE, without dispersion, has the same sign as r²SCAN+rVV10.", "zero_point_term_to_add_eV": {"r²SCAN+rVV10": -0.11}}, {"quantity": "reaction energy to the lowest product found", "definition": "The same equation's energy, to the lowest product of a separate search over sites and conformers, which a learned potential proposed and DFT relaxed. No path to that product was calculated. This case's series take this value. Its route or site, before it relaxed: at an OH bonded to one Si, with that group's own hydrogen. In it O73 is bonded to Si84 and Si49; Si84 is bonded to O73, O83, Cl90 and Si86.", "eV": {"r²SCAN+rVV10": 0.48, "HSE06-D3(BJ)": 0.52, "rev-vdW-DF2": 0.45, "RPBE": 0.25, "ωB97M-V": 0.45}, "agreement": "The slab's 4 methods with dispersion agree on the sign, and span 0.07 eV, or 15% of r²SCAN+rVV10's value. RPBE, without dispersion, has the same sign as r²SCAN+rVV10."}, {"quantity": "reaction energy before anything leaves", "definition": "The energy of the path's end less that of the surface before the step.", "eV": {"r²SCAN+rVV10": 0.76, "CCSD(T) on a cluster": 0.65, "HSE06-D3(BJ)": 0.84, "rev-vdW-DF2": 0.79, "RPBE": 1.19, "ωB97M-V": 0.67}, "agreement": "The slab's 4 methods with dispersion agree on the sign, and span 0.17 eV, or 22% of r²SCAN+rVV10's value. RPBE, without dispersion, has the same sign as r²SCAN+rVV10.", "zero_point_term_to_add_eV": {"r²SCAN+rVV10": -0.07}}, {"quantity": "desorption energy of what leaves", "definition": "The energy of the products apart less that of the path's end. It includes the surface's relaxation afterwards, and no barrier to it was searched for.", "eV": {"r²SCAN+rVV10": -0.19, "CCSD(T) on a cluster": -0.18, "HSE06-D3(BJ)": -0.23, "rev-vdW-DF2": -0.25, "RPBE": -0.84, "ωB97M-V": -0.14}, "agreement": "The slab's 4 methods with dispersion agree on the sign, and span 0.11 eV, or 58% of r²SCAN+rVV10's value. RPBE, without dispersion, has the same sign as r²SCAN+rVV10.", "zero_point_term_to_add_eV": {"r²SCAN+rVV10": -0.05}}], "rate_constants": {"about": "log₁₀ of rates in s⁻¹ over one saddle at one site, by harmonic transition-state theory. Each takes its method's energies, and r²SCAN+rVV10's quantum vibrations of the atoms that the zero-point terms cover, with those under 50 cm⁻¹ raised to that. The spread is that of the methods with dispersion. It isn't the whole error, since tunnelling, other paths, anharmonic motion and the other atoms' entropy are left out. None is given where a barrier is too low for the theory, or from a molecule that the method binds by under 3kT. They haven't been checked against measurements, and aren't rates of growth or etching.", "tables": [{"of": "From the surface before the step over saddle 2.", "rates": [{"celsius": 100, "log10_per_second": {"r²SCAN+rVV10": -3.1, "CCSD(T) on a cluster": -3.3, "HSE06-D3(BJ)": -3.8, "rev-vdW-DF2": -2.8, "RPBE": -9.2, "ωB97M-V": -2.4}, "spread_in_decades": 1.4}, {"celsius": 200, "log10_per_second": {"r²SCAN+rVV10": -0.1, "CCSD(T) on a cluster": -0.2, "HSE06-D3(BJ)": -0.6, "rev-vdW-DF2": 0.2, "RPBE": -4.9, "ωB97M-V": 0.5}, "spread_in_decades": 1.1}, {"celsius": 300, "log10_per_second": {"r²SCAN+rVV10": 1.9, "CCSD(T) on a cluster": 1.8, "HSE06-D3(BJ)": 1.4, "rev-vdW-DF2": 2.1, "RPBE": -2.1, "ωB97M-V": 2.4}, "spread_in_decades": 1.0}, {"celsius": 400, "log10_per_second": {"r²SCAN+rVV10": 3.3, "CCSD(T) on a cluster": 3.2, "HSE06-D3(BJ)": 2.9, "rev-vdW-DF2": 3.5, "RPBE": -0.1, "ωB97M-V": 3.7}, "spread_in_decades": 0.8}]}]}, "notes": ["Where two minima follow each other on the path, the saddle between them wasn't located. They can differ in conformation or in bonding."], "states": {"about": "All of these are r²SCAN+rVV10's, unless a key names another method. An atom's number is its place in the cell, and a bonded neighbour is any atom within about 1.3 times the sum of the covalent radii, which at a saddle can be a mere contact. Energies count from the surface before the step, with any arriving gas far away. An imaginary wavenumber is from DFT's curvature along a direction that the optimiser's model gave, so its size is a lower limit. Stiff vibrations are the harmonic ones above 1300 cm⁻¹, of the atoms around the reacting bonds alone. Bader's charges are left out where their basins were doubtful, and on a slab with covalent bonds between like atoms, where their signs can mislead. Löwdin's are on another scale, and are too positive by the electrons that their orbitals miss, as their mean shows. A slab's gap and edges are those of the whole thin slab at its k-points, surface states and underside included, so they aren't the material's own. Those points omit Γ, so they can overstate even the slab's gap, and serve only to compare states. Where a molecule has no bound empty level, its LUMO is a state of its box. The dipole is the whole cell's, and is positive where its positive end is on top.", "in_order": [{"state": "the surface before the step", "is": "a minimum", "energy_eV": 0.0, "lengths_Å": {"H74–Cl90": 3.92, "Si84–O73": 4.15, "O73–H74": 0.96, "Si84–Cl90": 2.03}, "stiff_vibrations_per_cm": [3811], "bonded_neighbours_Å": {"O73": "H74 0.96, Si49 1.66", "H74": "O73 0.96", "Si84": "O83 1.60, Cl90 2.03, Cl89 2.07, Si86 2.32", "Cl90": "Si84 2.03"}, "loewdin_charges_e": {"O73": -0.74, "H74": 0.43, "Si84": 1.09, "Cl90": -0.2, "mean of all atoms": 0.04}, "gap_eV": {"r²SCAN+rVV10": 1.54, "HSE06-D3(BJ)": 1.99}, "band_edges_from_the_vacuum_eV": {"r²SCAN+rVV10": {"highest_filled": -5.19, "lowest_empty": -3.65}, "HSE06-D3(BJ)": {"highest_filled": -5.48, "lowest_empty": -3.49}}, "dipole_e_Å": 0.04}, {"state": "the path's start", "is": "a minimum", "energy_eV": 0.06, "lengths_Å": {"H74–Cl90": 2.7, "Si84–O73": 3.61, "O73–H74": 0.96, "Si84–Cl90": 2.05}}, {"state": "intermediate 1", "is": "a minimum", "energy_eV": 0.03, "lengths_Å": {"H74–Cl90": 3.71, "Si84–O73": 3.63, "O73–H74": 0.96, "Si84–Cl90": 2.04}}, {"state": "saddle 1", "is": "a saddle", "energy_eV": 1.09, "lengths_Å": {"H74–Cl90": 2.15, "Si84–O73": 1.96, "O73–H74": 0.98, "Si84–Cl90": 2.23}, "angles_deg": {"O73–H74–Cl90": 113, "Si84–Cl90–H74": 65, "H74–O73–Si84": 102, "Cl90–Si84–O73": 79}, "imaginary_wavenumber_per_cm": 15, "stiff_vibrations_per_cm": [3513], "bonded_neighbours_Å": {"O73": "H74 0.98, Si49 1.78, Si84 1.96", "H74": "O73 0.98", "Si84": "O83 1.63, O73 1.96, Cl89 2.14, Cl90 2.23, Si86 2.35", "Cl90": "Si84 2.23"}, "loewdin_charges_e": {"O73": -0.66, "H74": 0.42, "Si84": 1.14, "Cl90": -0.34, "mean of all atoms": 0.04}, "gap_eV": {"r²SCAN+rVV10": 1.55, "HSE06-D3(BJ)": 1.99}, "dipole_e_Å": -0.49}, {"state": "intermediate 2", "is": "a minimum", "energy_eV": 1.08, "lengths_Å": {"H74–Cl90": 2.14, "Si84–O73": 1.87, "O73–H74": 0.98, "Si84–Cl90": 2.28}}, {"state": "saddle 2", "is": "a saddle", "energy_eV": 1.11, "lengths_Å": {"H74–Cl90": 1.85, "Si84–O73": 1.8, "O73–H74": 1.03, "Si84–Cl90": 2.59}, "angles_deg": {"O73–H74–Cl90": 135, "Si84–Cl90–H74": 55, "H74–O73–Si84": 95, "Cl90–Si84–O73": 73}, "imaginary_wavenumber_per_cm": 80, "stiff_vibrations_per_cm": [2626], "bonded_neighbours_Å": {"O73": "H74 1.03, Si84 1.80, Si49 1.80", "H74": "O73 1.03", "Si84": "O83 1.62, O73 1.80, Cl89 2.09, Cl90 2.59, Si86 2.34", "Cl90": "Si84 2.59"}, "loewdin_charges_e": {"O73": -0.65, "H74": 0.37, "Si84": 1.17, "Cl90": -0.45, "mean of all atoms": 0.04}, "gap_eV": {"r²SCAN+rVV10": 1.54, "HSE06-D3(BJ)": 1.99}, "dipole_e_Å": -0.32}, {"state": "the path's end", "is": "a minimum", "energy_eV": 0.76, "lengths_Å": {"H74–Cl90": 1.28, "Si84–O73": 1.64, "O73–H74": 2.45, "Si84–Cl90": 3.16}, "stiff_vibrations_per_cm": [2901], "bonded_neighbours_Å": {"O73": "Si84 1.64, Si49 1.69", "H74": "Cl90 1.28", "Si84": "O83 1.63, O73 1.64, Cl89 2.06, Si86 2.36", "Cl90": "H74 1.28"}, "loewdin_charges_e": {"O73": -0.79, "H74": 0.27, "Si84": 1.23, "Cl90": -0.12, "mean of all atoms": 0.04}, "gap_eV": {"r²SCAN+rVV10": 1.56, "HSE06-D3(BJ)": 2.0}, "dipole_e_Å": -0.19}, {"state": "the surface after the step", "is": "a minimum", "lengths_Å": {"Si84–O73": 1.63}, "bonded_neighbours_Å": {"O73": "Si84 1.63, Si49 1.68", "Si84": "O73 1.63, O83 1.63, Cl89 2.05, Si86 2.35"}, "loewdin_charges_e": {"O73": -0.79, "Si84": 1.26, "mean of all atoms": 0.04}, "gap_eV": {"r²SCAN+rVV10": 1.55, "HSE06-D3(BJ)": 1.99}, "band_edges_from_the_vacuum_eV": {"r²SCAN+rVV10": {"highest_filled": -5.47, "lowest_empty": -3.92}, "HSE06-D3(BJ)": {"highest_filled": -5.77, "lowest_empty": -3.77}}, "dipole_e_Å": -0.14}, {"state": "the leaving gas", "is": "a molecule of HCl", "lengths_Å": {"H74–Cl90": 1.28}, "stiff_vibrations_per_cm": [2973], "bonded_neighbours_Å": {"H74": "Cl90 1.28", "Cl90": "H74 1.28"}, "loewdin_charges_e": {"H74": 0.28, "Cl90": -0.19, "mean of all atoms": 0.05}, "homo_lumo_gap_eV": {"r²SCAN+rVV10": 7.77, "HSE06-D3(BJ)": 8.29}}]}, "structures": {"about": "Positions in Å of the reacting groups and the atoms that hold them, with the vacuum along +z. The slab is periodic in its plane, so two bonded atoms may be printed a cell apart. The minima and saddles are r²SCAN+rVV10's.", "the path's start": "Si49 3.26 4.92 14.97; O73 2.95 5.22 16.56; H74 2.35 5.93 16.79; O83 0.08 2.61 16.47; Si84 0.22 3.29 17.91; Si86 -1.48 2.39 19.21; Cl89 2.02 2.88 18.77; Cl90 -0.07 5.32 17.80", "saddle 1": "Si49 3.20 4.81 14.89; O73 2.42 5.06 16.46; H74 1.95 5.92 16.51; O83 0.36 2.96 16.40; Si84 1.20 3.89 17.45; Si86 0.32 3.52 19.60; Cl89 2.96 2.72 17.77; Cl90 -0.02 5.75 17.35", "saddle 2": "Si49 3.24 4.78 14.88; O73 2.51 4.96 16.51; H74 1.78 5.69 16.45; O83 0.55 2.79 16.50; Si84 1.48 3.77 17.39; Si86 0.66 4.44 19.48; Cl89 3.09 2.55 17.91; Cl90 -0.06 5.71 16.64", "the path's end": "Si49 3.20 4.76 15.00; O73 2.57 4.75 16.57; H74 0.82 6.41 16.99; O83 0.66 2.78 16.55; Si84 1.81 3.56 17.41; Si86 0.99 4.24 19.52; Cl89 3.25 2.18 17.92; Cl90 -0.33 5.83 16.93"}, "notes_on_the_results": {"doubts": ["The products apart lie below the path's end, so the surface or the molecule has rearranged, and the desorption energy is no plain binding energy.", "The step draws O83 and O73, which are to hold Si84, from 3.8 to 2.7 Å apart. Its energies include any strain of that, and may be far lower at a closer pair."]}, "run_times": ["search for the lowest product with the learned potential PET-MAD and D3(BJ), 2 runs (90 to 92 atoms): 355 to 391 s each on 16 vCPUs (AMD EPYC).", "first guesses at the step's saddles with the learned potential PET-MAD and D3(BJ), 2 runs (90 to 92 atoms): 338 to 365 s each on 16 vCPUs (AMD EPYC, Intel Xeon).", "relaxations with a learned potential, and not DFT, 2 runs (88 to 90 atoms): 16 to 26 s each on one shared H100.", "checks of the proposed structures with the learned potential PET-MAD and D3(BJ), 3 runs (90 to 92 atoms): 28 to 72 s each on 8 vCPUs (AMD EPYC, Intel Xeon).", "r²SCAN+rVV10 relaxation in our DFT code, with the learned potential PET-MAD choosing the steps, 11 runs (84 to 90 atoms): 30 to 86 s each on 16 vCPUs (AMD EPYC, Intel Xeon).", "r²SCAN+rVV10 single point in our DFT code, with a search for lower electronic states, 17 runs (84 to 90 atoms): 52 to 269 s each on 16 vCPUs (AMD EPYC, Intel Xeon, Intel Xeon 6975P-C).", "r²SCAN+rVV10 relaxation of a molecule in our DFT code, with the learned potential PET-MAD choosing the steps, 2 runs (2 to 8 atoms): 17 to 18 s each on 8 vCPUs (AMD EPYC).", "r²SCAN+rVV10 single point of a molecule in our DFT code, with a search for lower electronic states, 2 runs (2 to 8 atoms): 21 to 25 s each on 8 vCPUs (AMD EPYC, AMD EPYC 9755).", "search for the step's paths with the learned potential PET-MAD and D3(BJ) (90 atoms): 2,044 s on 16 vCPUs (Intel Xeon).", "searches for saddles and their ends with a learned potential, and not DFT, 3 runs (90 atoms): 8 to 147 s each on one shared H100.", "turning groups about their bonds, with no energies: 2 s on 4 vCPUs (AMD EPYC).", "r²SCAN+rVV10 search for saddles and their ends in our DFT code, with the learned potential PET-MAD choosing the steps (90 atoms): 3,307 s on 16 vCPUs (Intel Xeon).", "rev-vdW-DF2 single point in our DFT code, with a search for lower electronic states, 2 runs (88 to 90 atoms): 111 to 177 s each on 16 vCPUs (Intel Xeon).", "RPBE single point in our DFT code, with a search for lower electronic states, 2 runs (88 to 90 atoms): 33 to 81 s each on 16 vCPUs (AMD EPYC).", "HSE06-D3(BJ) single point in our DFT code, with a search for lower electronic states, 2 runs (88 to 90 atoms): 16 to 31 s each on one H100.", "ωB97M-V single point in our DFT code, with a search for lower electronic states, 2 runs (88 to 90 atoms): 44 to 51 s each on one H100.", "rev-vdW-DF2 single point of a molecule in our DFT code, with a search for lower electronic states (2 atoms): 12 s on 8 vCPUs (AMD EPYC 9755).", "RPBE single point of a molecule in our DFT code, with a search for lower electronic states (2 atoms): 5 s on 8 vCPUs (AMD EPYC 9755).", "HSE06-D3(BJ) single point of a molecule in our DFT code, with a search for lower electronic states (2 atoms): 10 s on 8 vCPUs (AMD EPYC 9755).", "ωB97M-V single point of a molecule in our DFT code, with a search for lower electronic states (2 atoms): 41 s on 8 vCPUs (AMD EPYC 9755).", "rev-vdW-DF2 single points on 4 structures in our DFT code, with a search for lower electronic states (90 atoms): 772 s on 16 vCPUs (Intel Xeon).", "RPBE single points on 4 structures in our DFT code, with a search for lower electronic states (90 atoms): 227 s on 16 vCPUs (Intel Xeon).", "HSE06-D3(BJ) single points on 4 structures in our DFT code, with a search for lower electronic states (90 atoms): 65 s on one H100.", "ωB97M-V single points on 4 structures in our DFT code, with a search for lower electronic states (90 atoms): 185 s on one H100.", "r²SCAN+rVV10 force constants by finite differences in our DFT code, 5 runs (88 to 90 atoms): 319 to 1,649 s each on 16 vCPUs (AMD EPYC, Intel Xeon).", "r²SCAN+rVV10 force constants by finite differences in our DFT code (2 atoms): 29 s on 8 vCPUs (AMD EPYC 9755).", "single points of a molecule or a capped cluster in HSE06-D3(BJ), ωB97M-V, r²SCAN+rVV10, in a triple-zeta basis, in our DFT code, 6 runs (2 to 15 atoms): 4 to 12 s each on 8 vCPUs (AMD EPYC).", "CCSD(T) of a molecule or a capped cluster in a triple-zeta basis, with MP2 in a quadruple-zeta one, in our DFT code, 5 runs (13 to 15 atoms): 30 to 140 s each on 16 vCPUs (AMD EPYC, Intel Xeon).", "CCSD(T) of a molecule or a capped cluster in a triple-zeta basis, with MP2 in a quadruple-zeta one, in our DFT code (2 atoms): 4 s on 8 vCPUs (AMD EPYC)."]}